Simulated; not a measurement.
{"series": "The Hg–Na system: Hall coefficients", "what_changes": "the structure, and the share of Na where the formulas differ", "about": "These values are gathered from the members' own records, and the series may have further members that aren't given here. A pair of members is compared in the methods that have both. The methods disagree on it if two put it in opposite orders, each by more than any stated margin, and it's otherwise too close to tell if one is within that margin. Signs are counted likewise. A percentage is null where the mean size is within the margin. Agreement between methods doesn't show that they're right.", "quantities": [{"quantity": "the mean weak-field Hall coefficient at 295 K, for equal mean free paths, in 1e-10 m³/C", "methods_and_checks": ["Plane-wave PAW DFT, on perfect crystals at zero pressure, some of which may really be disordered, or stable only at another pressure or temperature. The main method is r²SCAN. Every method takes the main one's 0 K lattice. The transport is semiclassical, and the scattering isn't calculated: all states are assumed to have equal paths. The mean is a third of the Hall tensor's trace, and is negative for electrons. Our Hall coefficients missed their lab check, which was fixed beforehand for equal paths. In 15 nonmagnetic compounds at room temperature, two of them silicides and none an aluminide, the main method's differed from the measured ones by a median 59%, with one sign wrong, and 5 of 14 elements' signs were wrong too. For equal times the compounds' differed by 57%, with no sign wrong. With the phonons' own scattering they differed by 39%, with no sign wrong, in the 14 that gave a value. Most of the measurements are of films or were read off figures, and three doubtful ones were left out. Other studies of three of our worst misses, which we looked for only afterwards, differ from those used by up to tenfold and lie nearer to ours, so these figures may overstate our errors up to twofold."], "members": [{"member": "NaHg2 (P6/mmm)", "note": "Its lattice has imaginary harmonic phonons at 295 K in RPBE, of up to 1.8i meV. Whether the real crystal keeps this structure wasn't calculated. In RPBE the program warned that its phonons hadn't converged with their meshes. For a field along at least one axis, the Hall coefficient's sign depends on the scattering. In r²SCAN its bands' parts of the mean Hall coefficient for equal paths nearly cancel, so unequal scattering could change even its sign.", "r²SCAN": -0.345, "PBEsol": -0.229, "LAK": -0.71, "HSE06": 0.01, "r²SCAN with spin–orbit coupling": 0.504}, {"member": "NaHg (Cmcm)", "note": "In r²SCAN its ρλ differs 2.3-fold between directions, so a polycrystal's Hall coefficient can lie far from this mean.", "r²SCAN": -3.52, "PBEsol": -4.15, "LAK": -4.23, "HSE06": -4.15, "r²SCAN with spin–orbit coupling": -2.33}, {"member": "Na3Hg2 (P4_2/mnm)", "note": "In HSE06 the program warned of a possible lower state, with a gap or unpaired spins, though true metals can get that warning too. None was searched for. In r²SCAN its bands' parts of the mean Hall coefficient for equal paths nearly cancel, so unequal scattering could change even its sign. In r²SCAN its ρλ differs 2-fold between directions, so a polycrystal's Hall coefficient can lie far from this mean.", "r²SCAN": -4.76, "PBEsol": -3.86, "LAK": -3.28, "HSE06": -4.56, "r²SCAN with spin–orbit coupling": -4.07}], "agreement": {"margin": 0.05, "all methods": {"on_each_member's_sign": {"agree": 2, "disagree": 1}, "on_each_pair's_order": {"agree": 2, "disagree": 1}}, "PBEsol against r²SCAN": {"on_each_member's_sign": {"agree": 3, "disagree": 0}, "on_each_pair's_order": {"agree": 2, "disagree": 1}, "mean_difference": 0.129, "mean_absolute_difference_as_percent_of_the_mean_size": 19.1, "mean_absolute_difference_in_changes_between_members_as_percent_of_their_mean_size": 34.7}, "LAK against r²SCAN": {"on_each_member's_sign": {"agree": 3, "disagree": 0}, "on_each_pair's_order": {"agree": 2, "disagree": 1}, "mean_difference": 0.135, "mean_absolute_difference_as_percent_of_the_mean_size": 29.6, "mean_absolute_difference_in_changes_between_members_as_percent_of_their_mean_size": 49.6}, "HSE06 against r²SCAN": {"on_each_member's_sign": {"agree": 2, "disagree": 0, "too_close_to_tell": 1}, "on_each_pair's_order": {"agree": 3, "disagree": 0}, "mean_difference": -0.025, "mean_absolute_difference_as_percent_of_the_mean_size": 13.7, "mean_absolute_difference_in_changes_between_members_as_percent_of_their_mean_size": 22.3}, "r²SCAN with spin–orbit coupling against r²SCAN": {"on_each_member's_sign": {"agree": 2, "disagree": 1}, "on_each_pair's_order": {"agree": 3, "disagree": 0}, "mean_difference": 0.91, "mean_absolute_difference_as_percent_of_the_mean_size": 31.6, "mean_absolute_difference_in_changes_between_members_as_percent_of_their_mean_size": 11.3}}}, {"quantity": "the mean weak-field Hall coefficient at 295 K, for equal relaxation times, in 1e-10 m³/C", "methods_and_checks": ["Plane-wave PAW DFT, on perfect crystals at zero pressure, some of which may really be disordered, or stable only at another pressure or temperature. The main method is r²SCAN. Every method takes the main one's 0 K lattice. The transport is semiclassical, and the scattering isn't calculated: all states are assumed to have equal times. The mean is a third of the Hall tensor's trace, and is negative for electrons. Our Hall coefficients missed their lab check, which was fixed beforehand for equal paths. In 15 nonmagnetic compounds at room temperature, two of them silicides and none an aluminide, the main method's differed from the measured ones by a median 59%, with one sign wrong, and 5 of 14 elements' signs were wrong too. For equal times the compounds' differed by 57%, with no sign wrong. With the phonons' own scattering they differed by 39%, with no sign wrong, in the 14 that gave a value. Most of the measurements are of films or were read off figures, and three doubtful ones were left out. Other studies of three of our worst misses, which we looked for only afterwards, differ from those used by up to tenfold and lie nearer to ours, so these figures may overstate our errors up to twofold."], "members": [{"member": "NaHg2 (P6/mmm)", "note": "Its lattice has imaginary harmonic phonons at 295 K in RPBE, of up to 1.8i meV. Whether the real crystal keeps this structure wasn't calculated. In RPBE the program warned that its phonons hadn't converged with their meshes. For a field along at least one axis, the Hall coefficient's sign depends on the scattering. In r²SCAN its bands' parts of the mean Hall coefficient for equal paths nearly cancel, so unequal scattering could change even its sign.", "r²SCAN": -0.475, "PBEsol": -0.515, "LAK": -0.936, "HSE06": -0.205, "r²SCAN with spin–orbit coupling": -0.149}, {"member": "NaHg (Cmcm)", "note": "In r²SCAN its ρλ differs 2.3-fold between directions, so a polycrystal's Hall coefficient can lie far from this mean.", "r²SCAN": -2.3, "PBEsol": -2.33, "LAK": -2.41, "HSE06": -2.45, "r²SCAN with spin–orbit coupling": -2.27}, {"member": "Na3Hg2 (P4_2/mnm)", "note": "In HSE06 the program warned of a possible lower state, with a gap or unpaired spins, though true metals can get that warning too. None was searched for. In r²SCAN its bands' parts of the mean Hall coefficient for equal paths nearly cancel, so unequal scattering could change even its sign. In r²SCAN its ρλ differs 2-fold between directions, so a polycrystal's Hall coefficient can lie far from this mean.", "r²SCAN": -3.98, "PBEsol": -3.2, "LAK": -2.88, "HSE06": -3.94, "r²SCAN with spin–orbit coupling": -2.49}], "agreement": {"margin": 0.05, "all methods": {"on_each_member's_sign": {"agree": 3, "disagree": 0}, "on_each_pair's_order": {"agree": 3, "disagree": 0}}, "PBEsol against r²SCAN": {"on_each_member's_sign": {"agree": 3, "disagree": 0}, "on_each_pair's_order": {"agree": 3, "disagree": 0}, "mean_difference": 0.237, "mean_absolute_difference_as_percent_of_the_mean_size": 12.6, "mean_absolute_difference_in_changes_between_members_as_percent_of_their_mean_size": 23.4}, "LAK against r²SCAN": {"on_each_member's_sign": {"agree": 3, "disagree": 0}, "on_each_pair's_order": {"agree": 3, "disagree": 0}, "mean_difference": 0.176, "mean_absolute_difference_as_percent_of_the_mean_size": 24.7, "mean_absolute_difference_in_changes_between_members_as_percent_of_their_mean_size": 44.5}, "HSE06 against r²SCAN": {"on_each_member's_sign": {"agree": 3, "disagree": 0}, "on_each_pair's_order": {"agree": 3, "disagree": 0}, "mean_difference": 0.0533, "mean_absolute_difference_as_percent_of_the_mean_size": 6.8, "mean_absolute_difference_in_changes_between_members_as_percent_of_their_mean_size": 12.0}, "r²SCAN with spin–orbit coupling against r²SCAN": {"on_each_member's_sign": {"agree": 3, "disagree": 0}, "on_each_pair's_order": {"agree": 3, "disagree": 0}, "mean_difference": 0.615, "mean_absolute_difference_as_percent_of_the_mean_size": 27.3, "mean_absolute_difference_in_changes_between_members_as_percent_of_their_mean_size": 41.7}}}, {"quantity": "the transverse magnetoresistance at 295 K, in 10 T and for a path of 10 nm, in %", "methods_and_checks": ["Plane-wave PAW DFT, on perfect crystals at zero pressure, some of which may really be disordered, or stable only at another pressure or temperature. The main method is r²SCAN. Every method takes the main one's 0 K lattice. The transport is semiclassical, and the scattering isn't calculated: all states are assumed to have equal paths. It's a mean over three axes at right angles, and has no lab check."], "members": [{"member": "NaHg2 (P6/mmm)", "note": "Its lattice has imaginary harmonic phonons at 295 K in RPBE, of up to 1.8i meV. Whether the real crystal keeps this structure wasn't calculated. In RPBE the program warned that its phonons hadn't converged with their meshes.", "r²SCAN": 1.0, "PBEsol": 1.1, "LAK": 1.0, "HSE06": 1.1, "r²SCAN with spin–orbit coupling": 1.1}, {"member": "NaHg (Cmcm)", "r²SCAN": 3.2, "PBEsol": 3.5, "LAK": 3.4, "HSE06": 3.3, "r²SCAN with spin–orbit coupling": 2.6}, {"member": "Na3Hg2 (P4_2/mnm)", "note": "In HSE06 the program warned of a possible lower state, with a gap or unpaired spins, though true metals can get that warning too. None was searched for.", "r²SCAN": 5.7, "PBEsol": 5.9, "LAK": 5.5, "HSE06": 5.8, "r²SCAN with spin–orbit coupling": 4.4}], "agreement": {"margin": 0.01, "all methods": {"on_each_member's_sign": {"agree": 3, "disagree": 0}, "on_each_pair's_order": {"agree": 3, "disagree": 0}}, "PBEsol against r²SCAN": {"on_each_member's_sign": {"agree": 3, "disagree": 0}, "on_each_pair's_order": {"agree": 3, "disagree": 0}, "mean_difference": 0.2, "mean_absolute_difference_as_percent_of_the_mean_size": 6.1, "mean_absolute_difference_in_changes_between_members_as_percent_of_their_mean_size": 4.3}, "LAK against r²SCAN": {"on_each_member's_sign": {"agree": 3, "disagree": 0}, "on_each_pair's_order": {"agree": 3, "disagree": 0}, "mean_difference": 0.0, "mean_absolute_difference_as_percent_of_the_mean_size": 4.0, "mean_absolute_difference_in_changes_between_members_as_percent_of_their_mean_size": 8.5}, "HSE06 against r²SCAN": {"on_each_member's_sign": {"agree": 3, "disagree": 0}, "on_each_pair's_order": {"agree": 3, "disagree": 0}, "mean_difference": 0.1, "mean_absolute_difference_as_percent_of_the_mean_size": 3.0, "mean_absolute_difference_in_changes_between_members_as_percent_of_their_mean_size": 0.0}, "r²SCAN with spin–orbit coupling against r²SCAN": {"on_each_member's_sign": {"agree": 3, "disagree": 0}, "on_each_pair's_order": {"agree": 3, "disagree": 0}, "mean_difference": -0.6, "mean_absolute_difference_as_percent_of_the_mean_size": 20.2, "mean_absolute_difference_in_changes_between_members_as_percent_of_their_mean_size": 29.8}}}]}